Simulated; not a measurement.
{"formula": "Ru2TiAl", "space_group": "P4/mmm", "property": "optical response and colour of a metal", "method": {"name": "r²SCAN", "program": "dft", "known_error": "In our tests on 21 metals, its reflectance near 633 nm missed the measured one by 4 percentage points in the median, but by 19 to 28 in copper, TiN and AuAl₂, and in an earlier test by 38 in VN."}, "notes": ["The spectrum is that of independent particles, without local fields or spin–orbit coupling. The free electrons' damping isn't calculated, but taken as 0.1 eV. The transitions between bands are smeared by 0.1 eV, and their lifetimes, which would smooth peaks and dips, are left out.", "A reflectance is a flat surface's at normal incidence, and the colour is that of its mirror reflection in daylight. They and ε are means over polarisations. The film is free-standing and has that mean ε, and the sunlight is AM1.5G. The sphere is far smaller than the wavelength, and a value for a range is a mean over photon energy.", "The lowest plasmon is taken as the first energy at which ε₁ rises through zero with an ε₂ under 2, or under 5 if that zero is sharp. The strongest peak of energy loss can lie far higher. Over 8 eV ε₁ often grazes zero, so the plasmon can be many eV wide, and another zero could have counted. Its energy hasn't been tested against measurement."], "structure": {"cell": {"a": 4.254, "c": 3.05}, "sites": [["Ru", "2e", 0, 0.5, 0.5], ["Ti", "1a", 0, 0, 0], ["Al", "1c", 0.5, 0.5, 0]], "relaxed_in": "r²SCAN", "starting_structure": "a calculated one from the Open Quantum Materials Database"}, "values": {"unscreened_plasma_energy_of_free_electrons_eV": 5.26, "least_unscreened_plasma_energy_over_polarisations_eV": 4.7, "polarisation_of_plasmon_and_onset": "along c", "lowest_plasmon_eV": 16.78, "interband_onset_eV": null, "reflectance_percent": {"450 nm": 54, "550 nm": 51, "633 nm": 47, "650 nm": 47}, "permittivity_at_633_nm": {"ε1": 17, "ε2": 18}, "interband_ε2": {"0.5 eV": 38, "0.75 eV": 12, "1 eV": 5.2, "1.25 eV": 8.0, "1.5 eV": 10, "2 eV": 18, "3 eV": 25, "5 eV": 11}, "colour_CIELAB": {"L*": 77, "a*": -3, "b*": -3, "C*": 4}, "sunlight_absorbed_by_an_opaque_piece_percent": 47, "daylight_through_a_10_nm_film_percent": 18, "width_of_hyperbolic_range_eV": 0.0, "absorption_of_a_small_sphere_in_water_um2_per_um3": {"400 to 700 nm": 7.4, "700 to 1350 nm": 6.9}, "mean_interband_ε2_from_800_to_2500_nm": 12}, "ground_state": {"method": "r²SCAN", "program": "dft", "energy_above_hull_meV_per_atom": 0, "magnetic_order": "none"}, "notes_on_the_results": {"notes": ["The free electrons' plasma energy is 5.26 eV (4.7 across c and 6.2 along c). The plasmon is given for light polarised along c, where the crystal conducts best. That polarisation's ε₁ first rises through zero at 1.28 eV, but with an ε₂ of 7.6 that is too damped to count as a plasmon. The lowest zero that is sharp, or has little loss, is the plasmon at 16.78 eV.", "Up to 8 eV, the mean ε₂ of the transitions between bands has a local peak of 29 at 2.6 eV. For light polarised along c, the ε₂ of the transitions between bands is already over 1 at 0.3 eV, the lowest energy that is looked at, so no onset is given. A clear window, in which it stays under 1 just above the plasmon, is looked for only where the plasmon lies under 5 eV.", "At 633 nm, depending on the polarisation, it reflects 50% across c and 42% along c, a contrast of 8 points.", "Between 0.5 and 5 eV, a small sphere of it in water absorbs with its most prominent peak at 1.20 eV, where its cross-section for each volume is 11 μm² per μm³ and ε is −4.5 + 6.4i for the polarisation that absorbs most. By 5 eV that cross-section has risen further, to 49. The sphere's plasmon needs ε₁ near −3.5 and a small ε₂.", "From 3.42 eV to 3.86 eV, ε₁ is negative for one polarisation and positive for another, and that is the widest of several such stretches. But to count as hyperbolic it has to be larger in size than ε₂ in both, and no such range is 0.05 eV wide. Within that stretch it comes nearest at 3.52 eV, where ε is −2.5 + 27i across c and 2.4 + 25i along c."]}, "run_times": {"this_property": ["r²SCAN single point with independent-particle optics (4 atoms, 980 k-points, 490-point k-mesh for the optics, 57 bands, k·p interpolation between the k-points): 48 s on 4 vCPUs (Intel Xeon)."]}}